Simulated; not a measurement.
{"formula": "Co3O4", "space_group": "Fd-3m", "property": "the electronic and static permittivities, Born charges and optical vibrations at Γ", "method": {"name": "the dielectric response, starting from the crystal as relaxed in B3LYP", "program": "our DFT code", "run_in": "B3LYP", "as_run": ["Our DFT code calculated the response to a field and the vibrations at Γ by perturbation theory in B3LYP, for the relaxed crystal, in its magnetic order and averaged over that order's domains. The force constants come from a coarser k-mesh than usual, on which soft polar vibrations come out too soft."], "by_quantity": ["birefringence: B3LYP, of the electrons alone, at long wavelengths; in size", "refractive index: B3LYP, of the electrons alone, at long wavelengths"], "in_general": "Perturbation theory gives the electronic permittivity and, except in most magnets, the Born charges. Where it can't take the ground state's functional, another stands in. Harmonic vibrations give the ions' part. Against measurements, r²SCAN's electronic permittivity was typically 5% off (HSE06's 2%), at worst 31% high or 66% low, and the top frequency 3%. Across 120 crystals, r²SCAN's static permittivity was typically 4% off below 20, and 21% above. Our DFT code gives the electrons' response and force constants. A repeat uses VASP. Our own scripts take slopes where runs give only forces or Berry phases, impose symmetry and sum rules, find the modes, and apply Gonze and Lee's formulas."}, "notes": ["Our DFT code calculated the response to a field and the vibrations at Γ by perturbation theory in B3LYP, for the relaxed crystal, in its magnetic order and averaged over that order's domains. The force constants come from a coarser k-mesh than usual, on which soft polar vibrations come out too soft."], "structure": {"origin_choice": 2, "cell": {"a": 8.135}, "sites": [["Co", "8a", 0.125, 0.125, 0.125], ["Co", "16d", 0.5, 0.5, 0.5], ["O", "32e", 0.2643, 0.2643, 0.2643]], "relaxed_in": "B3LYP", "starting_structure": "a measured one from the Crystallography Open Database"}, "values": {"electronic_permittivity": 6.18, "static_permittivity": 9.5, "refractive_index": 2.485, "birefringence": 0, "lowest_optical_vibration_at_Γ_in_cm⁻¹": 202, "highest_vibration_at_Γ_without_the_longitudinal_shift_in_cm⁻¹": 715, "highest_vibration_at_Γ_with_the_longitudinal_shift_in_cm⁻¹": 715}, "notes_on_the_results": {"notes": ["Electronic permittivity ε∞, with the ions held: 6.18. Well below the gap and above the vibrations, the mean gives a refractive index of 2.485.", "Born charges in e, as means over directions: Co1 +2.35, Co2 +2.59 (principal values +1.94, +1.94 and +3.88), O −1.88.", "Static permittivity, with the ions free and the cell held: 9.55. Of the 3.37 that the ions add to the mean, 1.92 comes from the vibration at 554 cm⁻¹ (kinetic energy 72% O and 28% Co), 0.63 from that at 224 cm⁻¹ (90% Co and 10% O) and 0.57 from that at 655 cm⁻¹ (84% O and 16% Co). The polar vibrations' mean frequency, weighted by what each adds and taken over inverse squares, is 394 cm⁻¹.", "Optical vibrations at Γ, without the longitudinal shift, in cm⁻¹: 202 (×3), 224* (×3), 250 (×3), 367 (×2), 397* (×3), 466 (×3), 479, 502 (×2), 518 (×3), 525 (×2), 534 (×3), 554* (×3), 629 (×3), 655* (×3), 689, 715. Those marked * are infrared-active. The lowest one's kinetic energy is 93% Co, and the highest one's 100% O. With the field that a long polar wave brings, the polar vibrations reach 713 cm⁻¹ at most, so the highest frequency is still the 715 of one that isn't polar."]}, "run_times": {"this_calculation": ["Our DFT code, B3LYP DFPT Γ-point phonons with their ground state (28 atoms, 16 k-points, spin-polarised): 61 min on 32 vCPUs (Intel Xeon).", "Our DFT code, B3LYP single point (28 atoms, 32 k-points, spin-polarised): 6.5 min on 16 vCPUs (Intel Xeon).", "Our DFT code, B3LYP DFPT permittivity and Born charges with their ground state (28 atoms, 32 k-points, spin-polarised): 25 min on 32 vCPUs (Intel Xeon).", "Together these used 48 vCPU-hours."]}}